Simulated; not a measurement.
{"formula": "Rb4LaAc3S8", "space_group": "R-3m", "property": "relaxed structure and formation energy", "method": {"name": "r²SCAN+rVV10", "program": "dft", "known_error": "On compounds with a large volume per atom in our tests, it missed measured formation enthalpies by 0.06 eV per atom and volumes by 1.7% on average."}, "notes": ["A learned potential took the relaxation's first steps, and DFT finished it. No distortion of lower symmetry was looked for, except any that an order of spins or orbitals brings, so the crystal may be unstable against one.", "The values with spin–orbit coupling rest on a further run, with no atom moved. All the others leave it out.", "The hull is built from a list of measured and predicted phases of these elements, in the same method. Most of those were relaxed by a learned potential and then loosely by DFT, which in a few left the potential's cell as it was.", "A label such as Rb1 counts that element's sites, in the structure's order.", "The formation energy is relative to bcc Rb, double hcp La, fcc Ac and orthorhombic S₈.", "Our list of phases has no other structure of this formula, so none was compared.", "Actinium has no stable isotope, so this crystal is radioactive.", "The gap in r²SCAN+rVV10 is typically 20 to 30% too narrow, by our tests."], "caution": "Some of these results are doubtful; see the notes after them.", "structure": {"cell": {"a": 8.803, "c": 22.858}, "sites": [["Rb", "3a", 0, 0, 0], ["Rb", "9e", 0.5, 0, 0], ["La", "3b", 0, 0, 0.5], ["Ac", "9d", 0.5, 0, 0.5], ["S", "6c", 0, 0, 0.236], ["S", "18h", 0.1634, 0.8366, 0.5681]], "relaxed_in": "r²SCAN+rVV10", "before_relaxation": {"source": "a calculated one from the Alexandria database", "space_group": "R-3m", "cell": {"a": 8.859, "c": 23.173}, "sites": [["Rb", "3a", 0, 0, 0], ["Rb", "9e", 0.5, 0, 0], ["La", "3b", 0, 0, 0.5], ["Ac", "9d", 0.5, 0, 0.5], ["S", "6c", 0, 0, 0.2348], ["S", "18h", 0.1634, 0.8366, 0.5669]]}}, "values": {"formation_energy_eV_per_atom": -2.183, "energy_above_hull_meV_per_atom": 3, "cohesive_energy_eV_per_atom": 4.91, "band_gap_eV": 3.07, "density_g_per_cm3": 4.61, "volume_Å3_per_atom": 31.96, "magnetic_order": "none", "formation_energy_with_spin_orbit_eV_per_atom": -2.182, "band_gap_with_spin_orbit_eV": 3.0, "dimensions_of_bonding": 3, "is_polar": false, "nearest_neighbours_Å": {"La–S": 2.94, "Ac–S": 3.0, "Rb–S": 3.38}, "neighbours": {"Rb1": "6 S at 3.43 Å [RbS₆ octahedron, angles 82 to 98°]", "Rb2": "6 S at 3.38 Å [RbS₆ octahedron, angles 79 to 101°]", "La": "6 S at 2.94 Å [LaS₆ octahedron, angles 86 to 94°]", "Ac": "6 S at 3.00 Å [AcS₆ octahedron, angles 83 to 97°]", "S1": "3 Ac at 3.00 Å and 3 Rb at 3.38 Å", "S2": "1 La at 2.94 Å, 2 Ac at 3.00 Å and 3 Rb (2 at 3.38 and 1 at 3.43 Å)"}, "lowest_mixture_of_other_formulas": [{"formula": "RbAcS2", "space_group": "R-3m", "share_of_atoms": 0.75, "formation_energy_eV_per_atom": -2.184, "structure_is_by_analogy": true}, {"formula": "RbLaS2", "space_group": "R-3m", "share_of_atoms": 0.25, "formation_energy_eV_per_atom": -2.191, "structure_is_from": "the Materials Project"}], "energy_above_that_mixture_meV_per_atom": 3}, "notes_on_the_results": {"notes": ["Through its 6 S, La shares edges with 6 Ac. Through its 6 S, Ac shares edges with 2 La and 4 Ac. That count leaves out Rb.", "No moments survive from a start with parallel spins.", "Whether the band gap is direct is left open, since the calculated cell is nearly 4 copies of a smaller one, whose bands it folds together."]}, "run_times": {"relaxation_and_ground_state": ["The learned potential PET-MAD, first guess at the structure, which DFT may not use (16 atoms): 11 s on 4 vCPUs (AMD EPYC).", "r²SCAN+rVV10 single point, 2 runs (16 atoms): 38 s (16 k-points) and 76 s (25 k-points, spin-polarised) on 4 vCPUs (Intel Xeon).", "r²SCAN+rVV10 single point (16 atoms, 108 k-points): 19 s on 16 vCPUs (Intel Xeon).", "r²SCAN+rVV10 relaxation (16 atoms, 25 k-points, 5 steps): 59 s on 16 vCPUs (Intel Xeon).", "r²SCAN+rVV10 single point with band energies (16 atoms, 25 k-points, bands at 35 k-points): 9 s on 16 vCPUs (AMD EPYC).", "r²SCAN+rVV10 single point with band energies (16 atoms, 25 k-points, bands at 3 k-points): 29 s on 4 vCPUs (Intel Xeon).", "r²SCAN+rVV10+SOC single point with band energies (16 atoms, 16 k-points, bands at 8 k-points): 60 s on 16 vCPUs (Intel Xeon).", "Together these used 49 vCPU-minutes."]}}